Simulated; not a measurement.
{"formula": "Nb4Rh5In", "space_group": "P4/mmm", "property": "relaxed structure and formation energy", "method": {"name": "r²SCAN", "program": "dft", "known_error": "On alloys and other crystals with few anions or none in our tests, it missed measured formation enthalpies by 0.05 eV per atom and volumes by 1.5% on average. Its competing phases and elements may have used any of our builds. Put on one zero, their energies agreed within 0.13 meV per atom in nine of ten, but about one magnetic run in fifty ended in another state."}, "notes": ["A learned potential took the relaxation's first steps, and DFT finished it. No distortion of lower symmetry was looked for, except any that an order of spins or orbitals brings, so the crystal may be unstable against one.", "The hull is built from a list of measured and predicted phases of these elements, in the same method. Most of those were relaxed by a learned potential and then loosely by DFT, which in a few left the potential's cell as it was.", "In our tests the cohesive energies of 22 transition metals missed by 0.4 eV per atom on average, and a compound carries its elements' errors in proportion.", "The states at the Fermi level are averaged over about 0.1 eV.", "A label such as Nb1 counts that element's sites, in the structure's order.", "The formation energy is relative to bcc Nb, fcc Rh and tetragonal In.", "Our list of phases has no other structure of this formula, so none was compared."], "structure": {"cell": {"a": 2.891, "c": 18.926}, "sites": [["Nb", "2g", 0, 0, 0.1002], ["Nb", "2g", 0, 0, 0.3007], ["Rh", "1c", 0.5, 0.5, 0], ["Rh", "2h", 0.5, 0.5, 0.2006], ["Rh", "2h", 0.5, 0.5, 0.398], ["In", "1b", 0, 0, 0.5]], "relaxed_in": "r²SCAN", "before_relaxation": {"source": "a calculated one from the Alexandria database", "space_group": "P4/mmm", "cell": {"a": 2.92, "c": 18.999}, "sites": [["Nb", "2g", 0, 0, 0.1001], ["Nb", "2g", 0, 0, 0.3005], ["Rh", "1c", 0.5, 0.5, 0], ["Rh", "2h", 0.5, 0.5, 0.2001], ["Rh", "2h", 0.5, 0.5, 0.3981], ["In", "1b", 0, 0, 0.5]]}}, "values": {"formation_energy_eV_per_atom": -0.458, "energy_above_hull_meV_per_atom": 23, "cohesive_energy_eV_per_atom": 5.99, "band_gap_eV": 0.0, "states_at_fermi_level_per_eV_per_atom": 0.71, "unenhanced_sommerfeld_coefficient_mJ_per_K2_per_mol_of_atoms": 1.68, "density_g_per_cm3": 10.51, "volume_Å3_per_atom": 15.82, "magnetic_order": "none", "dimensions_of_bonding": 3, "is_polar": false, "nearest_neighbours_Å": {"Nb–Rh": 2.75, "Rh–In": 2.81}, "neighbours": {"Nb1": "8 Rh at 2.79 Å and 4 Nb at 2.89 Å [cuboctahedron]", "Nb2": "8 Rh (4 at 2.75 and 4 at 2.79 Å) and 4 Nb at 2.89 Å [cuboctahedron]", "Rh1": "8 Nb at 2.79 Å and 4 Rh at 2.89 Å [cuboctahedron]", "Rh2": "8 Nb at 2.79 Å and 4 Rh at 2.89 Å [cuboctahedron]", "Rh3": "4 Nb at 2.75 Å, 4 In at 2.81 Å and 4 Rh at 2.89 Å [cuboctahedron]", "In": "8 Rh at 2.81 Å and 4 In at 2.89 Å [cuboctahedron]"}, "shortest_distances_of_other_pairs_Å": {"Nb–In": 3.77}, "lowest_mixture_of_other_formulas": [{"formula": "NbRh", "space_group": "P4/mmm", "share_of_atoms": 0.6, "formation_energy_eV_per_atom": -0.452, "structure_is_from": "the Materials Project"}, {"formula": "Rh2NbIn", "space_group": "I4/mmm", "share_of_atoms": 0.4, "formation_energy_eV_per_atom": -0.525, "structure_is_from": "OQMD"}], "energy_above_that_mixture_meV_per_atom": 23}, "notes_on_the_results": {"notes": ["No lower state came from starting with parallel or opposed spins. The first, coarse run had moments, which died in the relaxation."]}, "run_times": {"relaxation_and_ground_state": ["The learned potential PET-MAD, first guess at the structure, which DFT may not use (10 atoms): 14 s on 4 vCPUs (AMD EPYC).", "r²SCAN single point, 11 runs: from 8 s (10 atoms, 196 k-points, light settings) to 31 s (20 atoms, 98 k-points, spin-polarised, light settings) on 4 vCPUs (AMD EPYC), summing to 3.5 min.", "r²SCAN relaxation, 2 runs (10 atoms, 242 k-points, spin-polarised, 5 steps): 15 to 16 s each on 16 vCPUs (AMD EPYC).", "r²SCAN single point with band energies (10 atoms, 392 k-points, bands at 155 k-points): 10 s on 16 vCPUs (AMD EPYC).", "Together these used 26 vCPU-minutes."]}}